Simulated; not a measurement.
{"formula": "Ti6SnSb", "space_group": "Pm-3", "property": "orbital make-up of the electronic states", "method": {"name": "r²SCAN, with Löwdin's projections of the states", "program": "our DFT code", "known_error": "In our tests on 61 crystals, our DFT code and VASP agreed within 0.05 eV on a centre and 1 point on a share nine times in ten, but another choice of orbitals often changes a share by 10 to 60% of itself, and typically moves a centre by 0.1 eV, or by 0.3 for an early metal's d and 0.7 for a metal's p."}, "notes": ["Our DFT code projects the states on free atoms' orbitals, made orthogonal by Löwdin's method, and our own script averages over energy, so counts and shares are approximate.", "A shell's centre is the mean energy of the middle 80% of its filled states, over all its element's atoms, and its marks are the means around their 10% and 90% points. Its count includes its share of the bonds, so a formally empty shell has one too.", "Energies are from the Fermi level, and states are counted down to −17 eV. A shell may have gaps between its marks, so its centre is a mean and needn't be a level. Weight in a distant band can pull a mark far out, and the centre too.", "Densities of states are of both spins, and are converged to about 5%, except beside narrow peaks and in dips. Those at the Fermi level are averaged over about 0.1 eV, so beside a steep edge they take in its tail.", "The rest of the states lies in shells that aren't named, such as most elements' outer s, or in no orbital, as between the atoms. Most metals' empty p shells aren't projected on, so their neighbours' counts and shares take in part of that weight.", "These states are calculated without spin–orbit coupling, which would split Sb 5p and Sn 5p.", "The remaining notes are on the crystal's structure and ground state.", "r²SCAN can give a metal moments that are too large, or that the real one lacks, and can choose the wrong order."], "values": {"filled_shells": {"Ti 3d": {"electrons_per_atom": 3.0, "centre_eV": -1.38, "lower_mark_eV": -3.7, "upper_mark_eV": -0.3}, "Sn 5s": {"electrons_per_atom": 1.3, "centre_eV": -8.46, "lower_mark_eV": -8.7, "upper_mark_eV": -6.3}, "Sn 5p": {"electrons_per_atom": 3.4, "centre_eV": -3.11, "lower_mark_eV": -4.9, "upper_mark_eV": -1.6}, "Sb 5s": {"electrons_per_atom": 1.5, "centre_eV": -10.7, "lower_mark_eV": -11.0, "upper_mark_eV": -8.5}, "Sb 5p": {"electrons_per_atom": 3.8, "centre_eV": -4.1, "lower_mark_eV": -5.3, "upper_mark_eV": -2.2}}, "states_at_the_fermi_level_per_eV_per_atom": 1.01, "mean_states_per_eV_per_atom_in_ranges_from_the_fermi_level": {"−1.5 to 0 eV": 1.07, "−0.3 to 0 eV": 0.93, "0 to 0.3 eV": 0.71, "0 to 1.5 eV": 0.96}, "shares_at_the_fermi_level_percent": {"Ti 3d": 87, "Sn 5p": 2, "Sb 5p": 2, "the rest": 8}, "states_at_the_fermi_level_per_eV_per_atom_of_its_element": {"Ti 3d": 1.18, "Sn 5s": 0.019, "Sn 5p": 0.19, "Sb 5s": 0.018, "Sb 5p": 0.13}}, "structure": {"cell": {"a": 5.25}, "sites": [["Ti", "6f", 0.2489, 0, 0.5], ["Sn", "1a", 0, 0, 0], ["Sb", "1b", 0.5, 0.5, 0.5]], "relaxed_in": "r²SCAN", "starting_structure": "a calculated one from the Open Quantum Materials Database"}, "ground_state": {"method": "r²SCAN", "program": "our DFT code", "energy_above_hull_meV_per_atom": 4, "magnetic_order": "ferromagnetic"}, "notes_on_the_results": {"notes": ["Within 1.5 eV of the Fermi level the density of states, per eV and atom and averaged over about 0.1 eV, is highest (1.48) at −1.20 eV. It stays above half of that from −1.83 to +0.13 eV, which reaches beyond those 1.5 eV. Within 1.5 eV of the Fermi level it is lowest (0.56) at +0.25 eV."]}, "run_times": {"this_property": ["Our DFT code, r²SCAN single point with density of states (8 atoms, 7×7×7 k-mesh, 13×13×13 k-mesh for the density of states, spin-polarised): 24 s on 16 vCPUs (AMD EPYC)."]}}